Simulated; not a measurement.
{"material": "SrTiO₃/SrHf₀.₅Ti₀.₅O₃ on SrHf₀.₅Ti₀.₅O₃(001)", "family": "junctions of perovskite oxides", "design": {"substrate": "SrHf0.5Ti0.5O3", "face": "001", "first": "SrTiO3", "second": "SrHf0.5Ti0.5O3"}, "junction": "SrTiO₃/SrHf₀.₅Ti₀.₅O₃ on SrHf₀.₅Ti₀.₅O₃(001)", "structure": "perovskite", "substrate": "SrHf₀.₅Ti₀.₅O₃", "face": "(001)", "method": {"program": "dft", "version": "0.2.0 for most permittivities and relaxations of superlattices", "settings": "PAW at 520 eV. Each layer is relaxed in r²SCAN as a strained bulk crystal. Its band edges are those of a dielectric-dependent hybrid, which is PBE0 with its share of exact exchange set once to the inverse of the layer's electronic permittivity in r²SCAN. r²SCAN adds the shifts from a finer k-mesh and from spin–orbit coupling. The potentials at the atoms of an r²SCAN superlattice line up the two layers, whose middles are held while the interfaces relax, and the barriers are the mean of its two interfaces'."}, "check_against_measurements": {"summary": "The barrier for holes was compared with five measured junctions (Schafranek et al., 2011; Treske et al., 2015; Baniecki et al., 2017; Kim et al., 2019; Hoffmann et al., 2026), which are too few for a verdict. Two of the five are photoemission values that their authors think 0.3 and 0.4 eV too small, and two more junctions were left out since laboratories disagree. Its mean error was 0.58 eV in a value, more than the measured values' mean size of 0.34 eV, and 0.43 eV in a change between two junctions, which beats predicting no change (0.73 eV) only through one of the five. Two barriers calculated as 1.1 eV were measured as 0.16 and 0.30 eV, and one calculated as −0.54 eV as 0.15 eV. HSE06, which hadn't been chosen beforehand, did better on the same five, with 0.37 eV in a value and 0.16 eV in a change. The barrier for electrons did worse than predicting no change, with a mean error of 1.2 eV on six junctions, whose values were derived from valence offsets and gaps, or from tunnelling fits that their authors call underestimates (Kim et al., 2017 and 2019; Cho et al., 2021). Alloys and the gaps are unchecked.", "properties": {"barrier for holes": {"bar": "missed, with too few cases, an error in a change of 0.43 eV, against a bar of 0.35 and 0.73 for predicting no change, and an error in a value of 0.58 eV, against a bar of 0.17", "least_change_taken_as_resolved": "0.75 eV"}}, "failed": {"barrier for electrons": "an error in a change of 0.83 eV, against a bar of 0.13 and 0.27 for predicting no change"}}, "warnings": "An alloy is one small ordered cell, the interfaces are undoped, and the atoms don't vibrate. Whether a layer could be grown, or would relax its strain, separate or take another structure, is untested. Each bulk layer keeps a centre of inversion, so a ferroelectric is calculated unpolarised. The superlattice's free planes can polarise. In five junctions with a titanate, barring their moves in the plane changed the r²SCAN line-up by up to 0.05 eV. Relaxed in the DFT code's r²SCAN, eleven alloys' lattice constants lay from 0.1% below to 0.8% above the interpolated ones, so an alloy's strains can be out by that much. Two B cations in equal amounts are in rock-salt order, whose gap may be far from a random alloy's. The layers share an AO plane at one interface and a BO₂ plane at the other, and the barriers are the mean of the two. Those planes leave no charge even where the cations' valences differ, so any electron gas is left out.", "definitions": "The barrier for electrons is the second layer's conduction edge less the first's, and that for holes is the first's valence edge less the second's. Of the four methods, the last is the result, and the only one that the check against measurements speaks of. The substrate only sets the lattice in the plane. Strain is positive under tension, against a lattice that in an alloy is interpolated linearly between calculated ones.", "barriers_from_the_first_layer_into_the_second_eV": {"r²SCAN": {"electrons": 0.676, "holes": 0.333}, "HSE06": {"electrons": 0.716, "holes": 0.35}, "dielectric-dependent hybrid": {"electrons": 0.834, "holes": 0.554}, "that hybrid with spin–orbit coupling": {"electrons": 0.815, "holes": 0.558}}, "calculated_alignment": "straddling (type I)", "layers": [{"material": "SrTiO₃", "is_an_ordered_model_of_an_alloy": false, "strains_along_the_cell_vectors_in_the_plane_percent": [2.32, 2.32], "principal_strains_in_the_plane_percent": [2.32, 2.32], "strain_along_the_growth_percent": -1.43, "mean_bonds_A": {"Ti–O": 1.977}, "mean_B_O_B_angles_degrees": {"in the plane": 174.3, "across the plane": 171.2}, "electronic_permittivity_r2scan": 5.7, "share_of_exact_exchange": 0.175, "orbitals_of_the_edges_r2scan": {"valence": {"O 2p": 0.998}, "conduction": {"O 2p": 0.008, "Ti 3d": 0.992}}, "gap_eV": {"r²SCAN": 2.219, "HSE06": 3.301, "dielectric-dependent hybrid": 3.359, "that hybrid with spin–orbit coupling": 3.355}, "structure_before_relaxing_A": {"symbols": ["O", "O", "O", "O", "O", "O", "O", "O", "O", "O", "O", "O", "Ti", "Ti", "Ti", "Ti", "Sr", "Sr", "Sr", "Sr"], "cell": [[5.652, 0.0, 0.0], [0.0, 5.652, 0.0], [0.0, 0.0, 7.705364]], "positions": [[1.2717, 1.5543, -0.192637], [4.0977, 1.2717, 0.192637], [1.5543, 4.3803, -0.192637], [4.3803, 4.0977, 0.192637], [0.282596, 0.0, 1.926341], [2.543404, 2.826, 1.926341], [1.2717, 1.5543, 4.045319], [4.0977, 1.2717, 3.660045], [1.5543, 4.3803, 4.045319], [4.3803, 4.0977, 3.660045], [-0.282596, 0.0, 5.779023], [3.108596, 2.826, 5.779023], [0.0, 0.0, 0.0], [2.826, 2.826, 0.0], [0.0, 0.0, 3.852682], [2.826, 2.826, 3.852682], [2.826, 0.0, 1.926341], [0.0, 2.826, 1.926341], [2.826, 0.0, 5.779023], [0.0, 2.826, 5.779023]]}, "structure_after_relaxing_A": {"symbols": ["O", "O", "O", "O", "O", "O", "O", "O", "O", "O", "O", "O", "Ti", "Ti", "Ti", "Ti", "Sr", "Sr", "Sr", "Sr"], "cell": [[5.652, 0.0, 0.0], [0.0, 5.652, 0.0], [0.0, 0.0, 7.700438]], "positions": [[1.412904, 1.413115, 7.600607], [4.238904, 1.412885, 0.099831], [1.413096, 4.239115, 7.600607], [4.239096, 4.238885, 0.099831], [0.147854, 3.4e-05, 1.925109], [2.678146, 2.826034, 1.925109], [1.412904, 1.413115, 3.950049], [4.238904, 1.412885, 3.750388], [1.413096, 4.239115, 3.950049], [4.239096, 4.238885, 3.750388], [5.504146, -3.4e-05, 5.775328], [2.973854, 2.825966, 5.775328], [0.0, 0.0, 0.0], [2.826, 2.826, 0.0], [-0.0, 0.0, 3.850219], [2.826, 2.826, 3.850219], [2.821493, -5e-05, 1.925109], [0.004507, 2.82595, 1.925109], [2.830507, 5e-05, 5.775328], [-0.004507, 2.82605, 5.775328]]}}, {"material": "SrHf₀.₅Ti₀.₅O₃", "is_an_ordered_model_of_an_alloy": true, "strains_along_the_cell_vectors_in_the_plane_percent": [0.0, 0.0], "principal_strains_in_the_plane_percent": [0.0, 0.0], "strain_along_the_growth_percent": -0.02, "mean_bonds_A": {"Hf–O": 2.069, "Ti–O": 1.965}, "mean_B_O_B_angles_degrees": {"in the plane": 164.8, "across the plane": 163.2}, "electronic_permittivity_r2scan": 4.75, "share_of_exact_exchange": 0.211, "orbitals_of_the_edges_r2scan": {"valence": {"O 2p": 0.992}, "conduction": {"O 2p": 0.022, "Hf 5d": 0.235, "Ti 3d": 0.742}}, "gap_eV": {"r²SCAN": 3.228, "HSE06": 4.367, "dielectric-dependent hybrid": 4.748, "that hybrid with spin–orbit coupling": 4.728}, "structure_before_relaxing_A": {"symbols": ["O", "O", "O", "O", "O", "O", "O", "O", "O", "O", "O", "O", "Hf", "Ti", "Ti", "Hf", "Sr", "Sr", "Sr", "Sr"], "cell": [[5.652, 0.0, 0.0], [0.0, 5.652, 0.0], [0.0, 0.0, 7.993]], "positions": [[1.2717, 1.5543, -0.199828], [4.0977, 1.2717, 0.199828], [1.5543, 4.3803, -0.199828], [4.3803, 4.0977, 0.199828], [0.282595, 0.0, 1.99825], [2.543405, 2.826, 1.99825], [1.2717, 1.5543, 4.196328], [4.0977, 1.2717, 3.796672], [1.5543, 4.3803, 4.196328], [4.3803, 4.0977, 3.796672], [-0.282595, 0.0, 5.99475], [3.108595, 2.826, 5.99475], [0.0, 0.0, 0.0], [2.826, 2.826, 0.0], [0.0, 0.0, 3.9965], [2.826, 2.826, 3.9965], [2.826, 0.0, 1.99825], [0.0, 2.826, 1.99825], [2.826, 0.0, 5.99475], [0.0, 2.826, 5.99475]]}, "structure_after_relaxing_A": {"symbols": ["O", "O", "O", "O", "O", "O", "O", "O", "O", "O", "O", "O", "Hf", "Ti", "Ti", "Hf", "Sr", "Sr", "Sr", "Sr"], "cell": [[5.652, 0.0, 0.0], [0.0, 5.652, 0.0], [-0.010442, 0.0, 7.991041]], "positions": [[1.331865, 1.55878, 7.77469], [4.090434, 1.337869, 0.216589], [1.551123, 4.314131, 7.774452], [4.309693, 4.09322, 0.216352], [0.291221, 0.03151, 2.050276], [2.529558, 2.85751, 1.945245], [1.259213, 1.488131, 4.21211], [4.163086, 1.26722, 3.779169], [1.478472, 4.38478, 4.211872], [4.382345, 4.163869, 3.778931], [5.350337, -0.03151, 5.940766], [3.112, 2.79449, 6.045796], [0.0, 0.0, 0.0], [2.826, 2.826, -0.0], [-0.005221, 0.0, 3.995521], [2.820779, 2.826, 3.995521], [2.840661, -0.074009, 1.99558], [-0.019882, 2.751991, 1.999941], [2.800897, 0.074009, 5.995461], [0.00944, 2.900009, 5.9911]]}}], "superlattice": {"thicknesses_A": {"SrHf₀.₅Ti₀.₅O₃": 22.0, "SrTiO₃": 25.0}, "atoms_held": [1, 3, 6, 8, 11, 14, 17, 20, 23, 26, 29, 31, 34, 36, 39, 42, 45, 48, 51, 53, 56, 59, 63, 66, 70, 73, 76, 79, 82, 85, 89, 92, 95, 98, 102, 105, 108, 111, 115, 118], "structure_before_relaxing_A": {"symbols": ["O", "O", "O", "O", "O", "O", "O", "O", "O", "O", "O", "O", "O", "O", "O", "O", "O", "O", "O", "O", "O", "O", "O", "O", "O", "O", "O", "O", "O", "O", "O", "O", "O", "Hf", "Hf", "Hf", "Ti", "Ti", "Ti", "Ti", "Ti", "Hf", "Hf", "Hf", "Sr", "Sr", "Sr", "Sr", "Sr", "Sr", "Sr", "Sr", "Sr", "Sr", "Sr", "O", "O", "O", "O", "O", "O", "O", "O", "O", "O", "O", "O", "O", "O", "O", "O", "O", "O", "O", "O", "O", "O", "O", "O", "O", "O", "O", "O", "O", "O", "O", "O", "O", "O", "O", "O", "O", "O", "O", "Ti", "Ti", "Ti", "Ti", "Ti", "Ti", "Ti", "Ti", "Ti", "Ti", "Ti", "Ti", "Ti", "Sr", "Sr", "Sr", "Sr", "Sr", "Sr", "Sr", "Sr", "Sr", "Sr", "Sr", "Sr", "Sr"], "cell": [[5.652, 0.0, 0.0], [0.0, 5.652, 0.0], [-0.028715, 0.0, 47.001786]], "positions": [[1.313592, 1.55878, 46.785435], [1.331865, 1.55878, 7.77469], [1.321423, 1.55878, 15.765731], [4.079992, 1.337869, 8.20763], [4.06955, 1.337869, 16.198671], [1.53285, 4.314131, 46.785197], [1.551123, 4.314131, 7.774452], [1.540681, 4.314131, 15.765493], [4.299251, 4.09322, 8.207393], [4.288809, 4.09322, 16.198434], [0.291221, 0.03151, 2.050276], [0.280779, 0.03151, 10.041317], [0.270337, 0.03151, 18.032358], [2.529558, 2.85751, 1.945245], [2.519116, 2.85751, 9.936286], [2.508674, 2.85751, 17.927327], [1.259213, 1.488131, 4.21211], [1.248771, 1.488131, 12.203151], [1.238329, 1.488131, 20.194192], [4.163086, 1.26722, 3.779169], [4.152644, 1.26722, 11.77021], [4.142202, 1.26722, 19.761251], [1.478472, 4.38478, 4.211872], [1.46803, 4.38478, 12.202913], [1.457588, 4.38478, 20.193954], [4.382345, 4.163869, 3.778931], [4.371903, 4.163869, 11.769972], [4.361461, 4.163869, 19.761013], [5.350337, 5.62049, 5.940766], [5.339895, 5.62049, 13.931807], [3.112, 2.79449, 6.045796], [3.101558, 2.79449, 14.036837], [3.091116, 2.79449, 22.027878], [0.0, -0.0, -0.0], [5.641558, -0.0, 7.991041], [5.631116, -0.0, 15.982082], [2.815558, 2.826, 7.991041], [2.805116, 2.826, 15.982082], [5.646779, -0.0, 3.995521], [5.636337, -0.0, 11.986562], [5.625895, -0.0, 19.977603], [2.820779, 2.826, 3.995521], [2.810337, 2.826, 11.986562], [2.799895, 2.826, 19.977603], [2.840661, 5.577991, 1.99558], [2.830219, 5.577991, 9.986621], [2.819777, 5.577991, 17.977662], [5.632118, 2.751991, 1.999941], [5.621676, 2.751991, 9.990982], [5.611234, 2.751991, 17.982023], [2.800897, 0.074009, 5.995461], [2.790455, 0.074009, 13.986502], [0.00944, 2.900009, 5.9911], [-0.001002, 2.900009, 13.982141], [-0.011444, 2.900009, 21.973182], [1.384189, 1.413115, 23.800642], [1.384188, 1.413115, 31.50108], [1.384189, 1.413115, 39.201518], [4.210188, 1.412885, 24.000304], [4.210188, 1.412885, 31.700742], [4.210188, 1.412885, 39.40118], [4.238904, 1.412885, 0.099831], [1.384381, 4.239115, 23.800642], [1.384381, 4.239115, 31.50108], [1.384381, 4.239115, 39.201518], [4.21038, 4.238885, 24.000304], [4.21038, 4.238885, 31.700742], [4.210381, 4.238885, 39.40118], [4.239096, 4.238885, 0.099831], [0.119138, 3.4e-05, 25.825582], [0.119138, 3.4e-05, 33.52602], [0.119138, 3.4e-05, 41.226458], [2.64943, 2.826034, 25.825582], [2.64943, 2.826034, 33.52602], [2.64943, 2.826034, 41.226458], [1.384189, 1.413115, 27.850522], [1.384188, 1.413115, 35.55096], [1.384189, 1.413115, 43.251398], [4.210188, 1.412885, 27.650861], [4.210188, 1.412885, 35.351299], [4.210189, 1.412885, 43.051737], [1.384381, 4.239115, 27.850522], [1.384381, 4.239115, 35.55096], [1.384381, 4.239115, 43.251398], [4.21038, 4.238885, 27.650861], [4.21038, 4.238885, 35.351299], [4.21038, 4.238885, 43.051737], [5.475431, 5.651966, 21.975363], [5.475431, 5.651966, 29.675801], [5.475431, 5.651966, 37.376239], [5.475431, 5.651966, 45.076677], [2.945139, 2.825966, 29.675801], [2.945139, 2.825966, 37.376239], [2.945139, 2.825966, 45.076677], [5.623284, -0.0, 23.900473], [5.623284, -0.0, 31.600911], [5.623284, -0.0, 39.301349], [2.797284, 2.826, 23.900473], [2.797284, 2.826, 31.600911], [2.797285, 2.826, 39.301349], [2.826, 2.826, 0.0], [5.623284, -0.0, 27.750692], [5.623284, -0.0, 35.45113], [5.623284, -0.0, 43.151568], [2.797284, 2.826, 27.750692], [2.797284, 2.826, 35.45113], [2.797284, 2.826, 43.151568], [2.792778, 5.65195, 25.825582], [2.792778, 5.65195, 33.52602], [2.792778, 5.65195, 41.226458], [5.627792, 2.82595, 25.825582], [5.627792, 2.82595, 33.52602], [-0.024209, 2.82595, 41.226458], [2.801792, 5e-05, 21.975363], [2.801792, 5e-05, 29.675801], [2.801792, 5e-05, 37.376239], [2.801792, 5e-05, 45.076677], [5.618778, 2.82605, 29.675801], [5.618778, 2.82605, 37.376239], [5.618778, 2.82605, 45.076677]]}, "structure_after_relaxing_A": {"symbols": ["O", "O", "O", "O", "O", "O", "O", "O", "O", "O", "O", "O", "O", "O", "O", "O", "O", "O", "O", "O", "O", "O", "O", "O", "O", "O", "O", "O", "O", "O", "O", "O", "O", "Hf", "Hf", "Hf", "Ti", "Ti", "Ti", "Ti", "Ti", "Hf", "Hf", "Hf", "Sr", "Sr", "Sr", "Sr", "Sr", "Sr", "Sr", "Sr", "Sr", "Sr", "Sr", "O", "O", "O", "O", "O", "O", "O", "O", "O", "O", "O", "O", "O", "O", "O", "O", "O", "O", "O", "O", "O", "O", "O", "O", "O", "O", "O", "O", "O", "O", "O", "O", "O", "O", "O", "O", "O", "O", "O", "Ti", "Ti", "Ti", "Ti", "Ti", "Ti", "Ti", "Ti", "Ti", "Ti", "Ti", "Ti", "Ti", "Sr", "Sr", "Sr", "Sr", "Sr", "Sr", "Sr", "Sr", "Sr", "Sr", "Sr", "Sr", "Sr"], "cell": [[5.652, 0.0, 0.0], [0.0, 5.652, 0.0], [-0.028715, 0.0, 47.001786]], "positions": [[1.282204, 1.594928, 46.835303], [1.331865, 1.55878, 7.77469], [1.320884, 1.558967, 15.7687], [4.079992, 1.337869, 8.20763], [4.067939, 1.338053, 16.194627], [1.572519, 4.353099, 46.843554], [1.551123, 4.314131, 7.774452], [1.540049, 4.31501, 15.766671], [4.299251, 4.09322, 8.207393], [4.288932, 4.092742, 16.193562], [0.290057, 0.035134, 2.084262], [0.280779, 0.03151, 10.041317], [0.252361, 0.032211, 18.036985], [2.537378, 2.856047, 1.966859], [2.519116, 2.85751, 9.936286], [2.518543, 2.861601, 17.922321], [1.269377, 1.479194, 4.234385], [1.248771, 1.488131, 12.203151], [1.191673, 1.533001, 20.167266], [4.172431, 1.277296, 3.798086], [4.152644, 1.26722, 11.77021], [4.104595, 1.233986, 19.788456], [1.468133, 4.374397, 4.23158], [1.46803, 4.38478, 12.202913], [1.493203, 4.428176, 20.174388], [4.372432, 4.174187, 3.796096], [4.371903, 4.163869, 11.769972], [4.390664, 4.137306, 19.795432], [5.344916, 5.621728, 5.951056], [5.339895, 5.62049, 13.931807], [3.11637, 2.796042, 6.056429], [3.101558, 2.79449, 14.036837], [3.037153, 2.772487, 22.006601], [0.004476, 0.006827, 0.05019], [5.641558, 0.0, 7.991041], [5.630094, -6e-06, 15.983733], [2.815558, 2.826, 7.991041], [2.807202, 2.826215, 15.976352], [5.644748, 0.000141, 4.019795], [5.636337, 0.0, 11.986562], [5.636229, 0.012194, 19.987797], [2.820811, 2.826057, 4.012145], [2.810337, 2.826, 11.986562], [2.794607, 2.83321, 19.963998], [2.841032, 5.578537, 2.018978], [2.830219, 5.577991, 9.986621], [2.818533, 5.576494, 17.98018], [5.63252, 2.751552, 2.025882], [5.621676, 2.751991, 9.990982], [5.610156, 2.750878, 17.986726], [2.8004, 0.072421, 6.005552], [2.790455, 0.074009, 13.986502], [0.00885, 2.897459, 6.001808], [-0.001002, 2.900009, 13.982141], [-0.023579, 2.943102, 21.996736], [1.326323, 1.421808, 23.760111], [1.384188, 1.413115, 31.50108], [1.401553, 1.441093, 39.180924], [4.195429, 1.355222, 24.050509], [4.210188, 1.412885, 31.700742], [4.205496, 1.458506, 39.408847], [4.066678, 1.316395, 0.222297], [1.438917, 4.248535, 23.760272], [1.384381, 4.239115, 31.50108], [1.36477, 4.268192, 39.181701], [4.225636, 4.187068, 24.046166], [4.21038, 4.238885, 31.700742], [4.214418, 4.284716, 39.408515], [4.340048, 4.065421, 0.232516], [0.160992, 0.007817, 25.824393], [0.119138, 3.4e-05, 33.52602], [0.160542, 0.000912, 41.211651], [2.608274, 2.830329, 25.829867], [2.64943, 2.826034, 33.52602], [2.607538, 2.824334, 41.217543], [1.427879, 1.425376, 27.874407], [1.384188, 1.413115, 35.55096], [1.332595, 1.419829, 43.277248], [4.220447, 1.482452, 27.636943], [4.210188, 1.412885, 35.351299], [4.199855, 1.367952, 42.986824], [1.343791, 4.250653, 27.872353], [1.384381, 4.239115, 35.55096], [1.4402, 4.245829, 43.272905], [4.201057, 4.307137, 27.63462], [4.21038, 4.238885, 35.351299], [4.220918, 4.186909, 42.977666], [5.393995, 5.615755, 21.956231], [5.46387, 5.685326, 29.677487], [5.475431, 5.651966, 37.376239], [5.37598, 5.592233, 45.017582], [2.958452, 2.860954, 29.67864], [2.945139, 2.825966, 37.376239], [3.034973, 2.790482, 45.069292], [5.610389, 0.13893, 23.884559], [5.623284, 0.0, 31.600911], [5.628658, -0.095563, 39.292458], [2.809752, 2.964757, 23.912261], [2.797284, 2.826, 31.600911], [2.796262, 2.729837, 39.302748], [2.815162, 2.838514, 0.025629], [5.625734, -0.114224, 27.745429], [5.623284, 0.0, 35.45113], [5.612897, 0.140573, 43.121755], [2.796316, 2.71245, 27.755914], [2.797284, 2.826, 35.45113], [2.813833, 2.966625, 43.148211], [2.787221, 5.659738, 25.838618], [2.792778, 5.65195, 33.52602], [2.788038, 5.661087, 41.201766], [5.633421, 2.829005, 25.83724], [5.627792, 2.82595, 33.52602], [-0.015572, 2.838399, 41.199979], [2.792423, 0.10247, 22.000016], [2.805132, -0.052547, 29.690477], [2.801792, 5e-05, 37.376239], [2.793956, 0.115489, 45.027963], [5.616348, 2.773757, 29.690246], [5.618778, 2.82605, 37.376239], [5.629408, 2.927587, 45.024594]]}}, "run_times": ["r²SCAN relaxation of a strained layer in the DFT code, 4 runs (20 atoms): 26 to 135 s each on 16 vCPUs (AMD EPYC, Intel Xeon).", "r²SCAN bands and permittivity of a strained layer in the DFT code, 2 runs (20 atoms): 79 to 140 s each on 16 vCPUs (AMD EPYC, Intel Xeon).", "r²SCAN, HSE06, dielectric-dependent hybrid and spin–orbit levels of a strained layer in the DFT code, 2 runs (20 atoms): 122 to 134 s each on 16 vCPUs (AMD EPYC, Intel Xeon).", "r²SCAN relaxation of the superlattice (120 atoms): 703 s on 16 vCPUs (Intel Xeon)."]}